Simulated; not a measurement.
{"formula": "Sc(HCO2)3", "space_group": "R-3c", "property": "lattice thermal conductivity", "of": {"temperature_K": 300}, "method": {"name": "the phonons' Boltzmann equation with three-phonon, four-phonon and isotope scattering, and wave-like tunnelling between branches, on forces from r²SCAN+rVV10", "program": "The DFT code, phono3py 4.13 and FourPhonon 1.3, with our own scripts for the force constants", "known_error": "In our tests near 300 K, some in PBEsol, crystals that were too anharmonic for this method or had imaginary modes came out at 0.3 to 4 times the measured value."}, "notes": ["Wavevectors q are in the reciprocal axes of the conventional cell. After ≡ comes the shortest equivalent one.", "The remaining notes are on the crystal's structure and ground state.", "The gap in r²SCAN+rVV10 is typically 20 to 30% too narrow, by our tests."], "caution": "Some of these results are doubtful; see the notes after them.", "structure": {"cell": {"a": 10.343, "c": 9.05}, "sites": [["Sc", "6b", 0, 0, 0], ["H", "18e", 0.3283, 0, 0.25], ["C", "18e", 0.2223, 0, 0.25], ["O", "36f", 0.0183, 0.1759, 0.372]], "relaxed_in": "r²SCAN+rVV10", "starting_structure": "a measured one from the Crystallography Open Database"}, "values": {"conductivity_W_per_m_K": null}, "ground_state": {"method": "r²SCAN+rVV10", "program": "dft", "energy_above_hull_meV_per_atom": 123, "magnetic_order": "none"}, "notes_on_the_results": {"notes": ["The conductivity isn't settled, since the calculation gives its phonons a mean width of 54.1% of their frequencies, counting none as over 100%, which is too wide for the method, whose limit is 8%. That width may be the method's error, since the crystal has stiff bonds, with phonons up to 3062 cm⁻¹, and where such bonds swing, as in a molecular ion, this method can overstate four-phonon scattering. Without four-phonon scattering, whose calculated rates are unsure once they are so high, the mean width would be 6.3%. The fitted force constants give no imaginary phonon.", "Much of the heat would pass by tunnelling between modes, which this method overestimates in a crystal of weakly bound layers, chains or molecules. The solution itself came to 1.49 W/(m K), as a mean over directions. That and the figures below may be far off, and count as no values. In our tests, crystals that were too anharmonic mostly came out at 0.4 to 0.9 times their measured conductivities, but CuI at 4 times. The force constants were fitted to the forces in 54 randomly displaced supercells, with Born charges found by perturbation theory with r²SCAN.", "By direction, the solution came to 1.26 W/(m K) in the plane of a and b, and 1.96 along c. The lowest isn't settled, since much of it is tunnelling between modes, which this method overestimates across weakly bound layers or chains.", "The heat capacity is 2.07 MJ/(m³ K). In displacements as large as classical thermal motion's, the cubic forces are 15% of the harmonic ones. The strongest bonds set that figure, which says little of a loosely held atom. Over all the modes, most of which carry little heat, the phonons' widths are on average 54.1% of their frequencies, and would be 6.3% without four-phonon scattering. Four-phonon collisions make 71% of the scattering of those that carry the heat.", "Half of the heat is carried by phonons below 113 cm⁻¹, and nine tenths below 414, in a spectrum that reaches 3062 and whose widest gap runs from 1743 to 3058. Half is carried by free paths of over 0.56 nm, in modes that hold 2.5% of the heat capacity. Half is carried by phonons that are faster than 2.2 km/s, and half by those that live longer than 0.24 ps. These medians follow whichever modes still carry the heat, so more scattering can raise them.", "By frequency, in steps of 50 cm⁻¹ from zero, the shares of the heat are 33, 11, 16, 7, 0, 1, 4, 14 and 12%, with 2% above 450. By branch, counted from the lowest at each wavevector, the first 6 carry 17, 10, 13, 0, 0 and 1%, and the other 72 together 58%.", "These are the 8 modes with the largest shares of the heat on this mesh of 375 wavevectors, each with its number of equivalent wavevectors, its frequency, speed and lifetime, and their joint share: branch 3 at q = (1/5, 0, 0), ×6, 26 cm⁻¹, 3.8 km/s, 1.2 ps, 5.2%; branch 2 at q = (1/5, 0, 0), ×6, 19 cm⁻¹, 3.0 km/s, 1.2 ps, 3.3%; branch 1 at q = (1/5, 0, 0), ×6, 12 cm⁻¹, 2.0 km/s, 2.6 ps, 3.3%; branch 3 at q = (1/5, 0, 1/5), ×6, 55 cm⁻¹, 4.8 km/s, 0.47 ps, 2.9%; branch 3 at q = (0, 0, 1/5), ×2, 51 cm⁻¹, 6.2 km/s, 0.63 ps, 2.7%; branch 1 at q = (1/5, 0, 1/5), ×6, 17 cm⁻¹, 2.1 km/s, 2.1 ps, 2.5%; branch 1 at q = (1/5, 1/5, 0), ×6, 17 cm⁻¹, 1.3 km/s, 4.6 ps, 1.8%; branch 2 at q = (0, 1/5, 1/5), ×6, 27 cm⁻¹, 2.5 km/s, 0.87 ps, 1.5%. The modes nearest Γ also stand for the longer waves that the mesh misses, so their shares, and those of the lowest frequencies, depend on the mesh. The four-phonon rates are sampled at random, so the lifetime and share of a mode that is scattered mostly that way can be far off.", "It would be 58% higher without four-phonon scattering, the same with one isotope of each element, and the same by relaxation times, which treat every collision as resisting the flow. Tunnelling between modes gives 91% of it, or 1.4 W/(m K), which is left out of the shares of the heat above. In grains of 100 nm, whose walls scatter every phonon, it is 1.49 W/(m K), or 100% as much. That includes 1.4 W/(m K) of tunnelling, which was calculated again with the walls' scattering added to the modes' widths. Of the heat in those grains, tunnelling aside, half is carried below 117 cm⁻¹ and nine tenths below 414, and the lowest three branches carry 40%. Tunnelling isn't calculated again for the mean values without four-phonon scattering and with one isotope of each element, but is held at 1.4 W/(m K).", "By the fitted force constants, the lowest optical mode at Γ is 67 cm⁻¹, moving the atoms mostly perpendicular to c, with 64% of its kinetic energy on O and 29% on Sc; and the lowest mode of the waves that double the cell, at q = (0, 1/2, 1) ≡ (1/2, 1/2, 0), is 34 cm⁻¹, with 53% of its kinetic energy on O, 29% on Sc and 16% on C. Under 40 cm⁻¹ the fit can be off by tens of cm⁻¹, and can hide a weak instability. A mode can be low because its atoms are heavy, so these shares needn't show which atom is held most loosely.", "At 300 K its phonons are strongly damped. Heat then also shifts their frequencies, which is left out, and can change the value by a third or more. The widths and the four-phonon share may be too high, and the conductivity too low, since the crystal has stiff bonds, with phonons up to 3062 cm⁻¹, and where such bonds swing, as in a molecular ion, this method can overstate four-phonon scattering. Hydrogen's zero-point motion is large, and its effect on the force constants is left out. In our test, r²SCAN gave LiH 1.5 times its measured conductivity, and NaH 3 times a pressed pellet's.", "A separate calculation of its harmonic spectrum, by frozen waves, found no imaginary mode at its own wavevectors.", "The remaining notes are on the crystal's structure and ground state.", "Its volume ends 6% smaller than in the measured structure from which it began. The calculation leaves out thermal and zero-point expansion."]}, "run_times": {"this_property": ["Drawing of randomly displaced supercells: 4 s on 4 vCPUs (AMD EPYC).", "r²SCAN+rVV10 single point, 58 runs: from 5 s (78 atoms, 4 k-points) to 23 s (130 atoms, 2×2×2 k-mesh) on 16 vCPUs (AMD EPYC), summing to 11 min.", "r²SCAN DFPT permittivity and Born charges with their ground state (26 atoms, 54 k-points, further k-points of its own for the field's response): 13 s on 16 vCPUs (AMD EPYC).", "phono3py and FourPhonon, phonon Boltzmann transport with three-phonon scattering and randomly sampled four-phonon processes, after a fit of force constants to given forces (26 atoms, 375 three-phonon q-points): 4.5 min on 16 vCPUs (AMD EPYC).", "Together these used 4.1 vCPU-hours."]}}